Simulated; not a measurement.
{"formula": "Nb4Fe5Zn", "space_group": "P4/mmm", "property": "orbital make-up of the electronic states", "method": {"name": "r²SCAN, with Löwdin's projections of the states", "program": "our DFT code", "known_error": "In our tests on 61 crystals, our DFT code and VASP agreed within 0.05 eV on a centre and 1 point on a share nine times in ten, but another choice of orbitals often changes a share by 10 to 60% of itself, and typically moves a centre by 0.1 eV, or by 0.3 for an early metal's d and 0.7 for a metal's p."}, "notes": ["Our DFT code projects the states on free atoms' orbitals, made orthogonal by Löwdin's method, and our own script averages over energy, so counts and shares are approximate.", "A shell's centre is the mean energy of the middle 80% of its filled states, over all its element's atoms, and its marks are the means around their 10% and 90% points. Its count includes its share of the bonds, so a formally empty shell has one too.", "In our tests against measurement (in arXiv:1505.05245 and arXiv:2007.11150), r²SCAN put the d states of Zn and Cd 1.6 to 3.2 eV too high.", "Energies are from the Fermi level, and states are counted down to −12 eV, or −17 for Nb 4d and Zn 3d. A shell may have gaps between its marks, so its centre is a mean and needn't be a level. Weight in a distant band can pull a mark far out, and the centre too.", "Densities of states are of both spins, and are converged to about 5%, except beside narrow peaks and in dips. Those at the Fermi level are averaged over about 0.1 eV, so beside a steep edge they take in its tail.", "The rest of the states lies in shells that aren't named, such as most elements' outer s, or in no orbital, as between the atoms. Most metals' empty p shells aren't projected on, so their neighbours' counts and shares take in part of that weight.", "The remaining notes are on the crystal's structure and ground state.", "r²SCAN puts the magnetic metals Cr, Fe and Co too low in energy beside many of their compounds, so one that has been made can seem unstable, most of all where that element is among its competing phases.", "r²SCAN can give a metal moments that are too large, or that the real one lacks, and can choose the wrong order."], "caution": "The crystal's structure or ground state is in some doubt; see the notes after the results.", "values": {"filled_shells": {"Nb 4d": {"electrons_per_atom": 4.4, "centre_eV": -2.53, "lower_mark_eV": -4.4, "upper_mark_eV": -0.7}, "Fe 3d": {"electrons_per_atom": 6.8, "centre_eV": -2.09, "lower_mark_eV": -3.8, "upper_mark_eV": -0.5}, "Zn 3d": {"electrons_per_atom": 9.9, "centre_eV": -7.35, "lower_mark_eV": -7.6, "upper_mark_eV": -6.9}}, "states_at_the_fermi_level_per_eV_per_atom": 0.54, "mean_states_per_eV_per_atom_in_ranges_from_the_fermi_level": {"−1.5 to 0 eV": 1.11, "−0.3 to 0 eV": 0.96, "0 to 0.3 eV": 0.68, "0 to 1.5 eV": 0.74}, "shares_at_the_fermi_level_percent": {"Fe 3d": 45, "Nb 4d": 37, "the rest": 18}, "states_at_the_fermi_level_per_eV_per_atom_of_its_element": {"Nb 4d": 0.51, "Fe 3d": 0.49, "Zn 3d": 0.011}}, "structure": {"cell": {"a": 3.084, "c": 14.878}, "sites": [["Nb", "2g", 0, 0, 0.1036], ["Nb", "2g", 0, 0, 0.3119], ["Fe", "1c", 0.5, 0.5, 0], ["Fe", "2h", 0.5, 0.5, 0.2072], ["Fe", "2h", 0.5, 0.5, 0.4072], ["Zn", "1b", 0, 0, 0.5]], "relaxed_in": "r²SCAN", "starting_structure": "a guess, made by putting other elements into a known structure and scaling its cell"}, "ground_state": {"method": "r²SCAN", "program": "our DFT code", "energy_above_hull_meV_per_atom": 133, "magnetic_order": "antiferromagnetic", "kind_of_order_is_decided_in_this_method": false}, "notes_on_the_results": {"notes": ["Within 1.5 eV of the Fermi level the density of states, per eV and atom and averaged over about 0.1 eV, is highest (1.35) at the lower end of that range. Within 1.5 eV of the Fermi level it is lowest (0.54) at +0.05 eV.", "The remaining notes are on the crystal's structure and ground state.", "The magnetic order is undecided, since the lowest states are too close to rank with confidence.", "Against the structure on which the magnetic orders were first compared, the lowest one's relaxation strains the crystal by up to 1.0% and shifts atoms by up to 0.11 Å."]}, "run_times": {"this_property": ["Our DFT code, r²SCAN single point with density of states (20 atoms, 432 k-points, 1,323-point k-mesh for the density of states, spin-polarised): 2.2 min on 16 vCPUs (AMD EPYC)."]}}